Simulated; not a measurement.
{"formula": "Ba3Si6O9N4", "space_group": "P3", "property": "vacancy", "of": {"defect": "Si vacancy", "site": ["Si", "3d", 0.0403, 0.7868, 0.4843], "charge": 0}, "method": {"name": "r²SCAN supercell, relaxed in a fixed cell", "program": "dft", "known_error": "In 25 pure metals the vacancy's energy was 0.3 eV from the measured one on average and up to 1.1 eV off, and five vacancies other than O's in compounds with a gap were 0.2 to 1.1 eV too low; no alloy or metallic compound was checked, and of magnetic compounds only two oxides, whose O vacancies were 0.3 and 0.9 eV too high."}, "notes": ["It is in a supercell of 132 atoms that repeats every 12.6 Å.", "In the compound the chemical potential of Si is at most its element's, and wherever it is lower, the vacancy costs less by as much.", "Only the neutral defect was calculated, though in a crystal with a gap a charged one may cost less.", "An element's sites are numbered in the order in which the structure lists them.", "The remaining notes are on the crystal's structure and ground state.", "The gap in r²SCAN is typically 20 to 30% too narrow, by our tests."], "caution": "Some of these results are doubtful; see the notes after them.", "values": {"formation_energy_with_its_atom_put_in_its_element_eV": 10.58, "the_same_with_no_atom_moved_eV": 14.03, "element_as": "Si (space group Fd-3m)", "change_of_net_moment_muB": 2.0}, "structure": {"cell": {"a": 7.256, "c": 6.796}, "sites": [["Ba", "1a", 0, 0, 0], ["Ba", "1b", "1/3", "2/3", 0.1277], ["Ba", "1c", "2/3", "1/3", 0.1891], ["Si", "3d", 0.0403, 0.7868, 0.4843], ["Si", "3d", 0.451, 0.0738, 0.6962], ["O", "3d", 0.0097, 0.7205, 0.257], ["O", "3d", 0.1188, 0.4107, 0.5447], ["O", "3d", 0.3924, 0.016, 0.9226], ["N", "1a", 0, 0, 0.5333], ["N", "3d", 0.4251, 0.2942, 0.6319]], "relaxed_in": "r²SCAN", "starting_structure": "a calculated one from the Materials Project"}, "ground_state": {"method": "r²SCAN", "program": "dft", "energy_above_hull_meV_per_atom": 0, "magnetic_order": "none"}, "notes_on_the_results": {"notes": ["Of the sites that DFT relaxed, the cheapest is Si1.", "Relaxing moves the nearest atoms: 2 O by between 0.33 Å inwards and 0.17 Å outwards; 2 N by between 0.02 Å inwards and 0.21 Å outwards. That counts only the distance from the site, and the whole move is up to 1.32 Å. The distances that shorten by 0.4 Å or more, to under 3.6 Å, are 1 Ba–O from 3.32 to 2.66 Å, 1 N–O from 2.75 to 1.32 Å, 1 Ba–O from 3.88 to 3.21 Å, 1 O–Si from 3.74 to 2.64 Å, 1 O–Si from 3.85 to 2.66 Å, 1 O–O from 3.36 to 2.83 Å and 4 more, which may include new bonds.", "The crystal's gap in r²SCAN is 5.12 eV, and the vacancy leaves 1.0 empty states in it, about 1.6 eV above the valence band, and 1.0 empty states in it, about 2.2 eV above the valence band. Its filled levels lie up to about 0.3 eV above the valence band.", "Many real oxides, nitrides and halides trap a hole on one or two anions beside a cation's vacancy, and a functional without exact exchange tends to spread it. So such a vacancy's empty levels may lie much deeper in the gap, and nothing here shows that it is a shallow acceptor.", "A learned potential (PET-OMat) gave DFT its first guesses. It also pushed the atoms around this vacancy to look for other minima, and the lowest that it reached in that way led DFT to the form that counts. Such a search can miss a still lower one. From the undistorted crystal, DFT reached the same energy. 20 further starting structures for DFT had a new bond or two between the vacancy's anions, or one anion moved into the empty site. Those gave no clearly lower form. Also relaxed: Si2 from a pushed guess, at the same energy (its largest move is O's 1.54 Å, its shortest new contact is N–O at 1.32 Å and its highest filled level lies about 0.3 eV above the valence band); Si2 from a starting structure with an anion in the empty site, 0.21 eV higher (its largest move is O's 1.70 Å, its shortest new contact is N–O at 1.49 Å and its highest filled level lies about 0.4 eV above the valence band); Si1 from a starting structure with bonded anions, 0.28 eV higher (its largest move is O's 1.52 Å, its shortest new contact is N–O at 1.46 Å and its highest filled level lies about 0.5 eV above the valence band); Si2 from a starting structure with an anion in the empty site, 0.81 eV higher; Si2 from a starting structure with an anion in the empty site, 0.85 eV higher; Si1 from a starting structure with an anion in the empty site, 1.34 eV higher; Si1 from a starting structure with bonded anions, 1.39 eV higher; Si1 from a starting structure with an anion in the empty site, 1.40 eV higher; Si2 from a starting structure with bonded anions, 1.74 eV higher; Si1 from a starting structure with an anion in the empty site, 2.98 eV higher; Si2 from a starting structure with bonded anions, 3.16 eV higher; Si2 from a starting structure with bonded anions, 3.30 eV higher."]}, "run_times": {"this_property": ["The learned potential PET-OMat, relaxations of a supercell with a vacancy (131 atoms, 2 defect positions): 3.2 min on 16 vCPUs (Intel Xeon).", "r²SCAN relaxation in a fixed cell, 32 runs (3 k-points): from 44 s (132 atoms, 6 steps) to 3.3 min (131 atoms, 30 steps) on 16 vCPUs (AMD EPYC), summing to 49 min.", "r²SCAN single point, 56 runs (131 atoms, spin-polarised): from 32 s (3 k-points) to 2.2 min (12 k-points) on 16 vCPUs (AMD EPYC), summing to 46 min.", "r²SCAN single point, 2 runs (22 atoms): 15 s (18 k-points) and 25 s (72 k-points) on 4 vCPUs (AMD EPYC).", "Together these used 26 vCPU-hours.", "Its runs, timed or not, include those on the perfect crystal, but not any shared ones behind its element's energy."]}}